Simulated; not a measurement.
{"formula": "Pd7Ga3", "space_group": "C2/m", "property": "shifts of the vibrations at Γ with pressure", "method": {"name": "harmonic modes at Γ, from force constants by perturbation theory in r²SCAN, in cells with 2% less and more volume, with the shape and atoms relaxed", "program": "The DFT code, with our own scripts for the modes and their slopes", "known_error": "In our only test on a metal, Sb, the slope was nearly twice the measured one, while in 14 insulators without moments, half of 62 measured slopes, all under 10 cm⁻¹ per GPa, were met within 0.4."}, "notes": ["A Grüneisen parameter is −d ln ν/d ln V, and a slope is that times the frequency over the bulk modulus, both at zero pressure and 0 K.", "In our tests, two codes' Grüneisen parameters differed by up to 0.15 for lines above 170 cm⁻¹, and mostly by up to 0.4 for those from 90 to 150, and none under 90 was compared. For a line near 90 cm⁻¹ that pressure softens fast, they were −5.9 and −4.4.", "In our tests on 20 non-magnetic metals in r²SCAN, 1.5 times the k-points along each axis changed the highest line's Grüneisen parameter by 3% or less in 18, and by 10 and 14% in the other two.", "The cell's angles change too, so the axes' changes needn't add up to the volume's.", "The k-points can move a metal's low modes far: in our tests a denser mesh raised one by half in one metal, and made a large imaginary one real in another."], "caution": "Some of these results are doubtful; see the notes after them.", "structure": {"cell": {"a": 13.609, "b": 4.073, "c": 5.474, "beta": 105.06}, "sites": [["Pd", "2a", 0, 0, 0], ["Pd", "4i", 0.206, 0, 0.6382], ["Pd", "4i", 0.3735, 0, 0.1121], ["Pd", "4i", 0.4185, 0, 0.643], ["Ga", "2c", 0, 0, 0.5], ["Ga", "4i", 0.1911, 0, 0.1641]], "relaxed_in": "r²SCAN", "starting_structure": "a calculated one from the Materials Project"}, "values": {"highest_mode_slope_cm-1_per_GPa": 3.0, "highest_mode_gruneisen_parameter": 2.27, "least_gruneisen_parameter_of_modes_from_50_cm-1": 1.0, "modes": [{"frequency_cm-1": 66, "symmetry": "Bu", "allowed_in": "infrared", "gruneisen_parameter": 3.3, "slope_cm-1_per_GPa": 1.3, "kinetic_energy_and_motion": "Ga 70%, Pd 30%"}, {"frequency_cm-1": 87, "symmetry": "Ag", "allowed_in": "Raman", "gruneisen_parameter": 1.0, "slope_cm-1_per_GPa": 0.5, "kinetic_energy_and_motion": "Pd 77%, Ga 23%"}, {"frequency_cm-1": 94, "symmetry": "Au", "allowed_in": "infrared", "gruneisen_parameter": 2.7, "slope_cm-1_per_GPa": 1.5, "kinetic_energy_and_motion": "Pd 68%, Ga 32%"}, {"frequency_cm-1": 97, "symmetry": "Bu", "allowed_in": "infrared", "gruneisen_parameter": 2.8, "slope_cm-1_per_GPa": 1.6, "kinetic_energy_and_motion": "Pd 60%, Ga 40%"}, {"frequency_cm-1": 100, "symmetry": "Ag", "allowed_in": "Raman", "gruneisen_parameter": 2.0, "slope_cm-1_per_GPa": 1.2, "kinetic_energy_and_motion": "Pd 95%"}, {"frequency_cm-1": 105, "symmetry": "Bu", "allowed_in": "infrared", "gruneisen_parameter": 3.0, "slope_cm-1_per_GPa": 1.9, "kinetic_energy_and_motion": "Pd 77%, Ga 23%"}, {"frequency_cm-1": 107, "symmetry": "Bg", "allowed_in": "Raman", "gruneisen_parameter": 2.5, "slope_cm-1_per_GPa": 1.6, "kinetic_energy_and_motion": "Pd 64%, Ga 36%"}, {"frequency_cm-1": 113, "symmetry": "Bg", "allowed_in": "Raman", "gruneisen_parameter": 2.4, "slope_cm-1_per_GPa": 1.6, "kinetic_energy_and_motion": "Pd 100%"}, {"frequency_cm-1": 115, "symmetry": "Ag", "allowed_in": "Raman", "gruneisen_parameter": 1.6, "slope_cm-1_per_GPa": 1.1, "kinetic_energy_and_motion": "Pd 70%, Ga 30%"}, {"frequency_cm-1": 122, "symmetry": "Ag", "allowed_in": "Raman", "gruneisen_parameter": 2.5, "slope_cm-1_per_GPa": 1.8, "kinetic_energy_and_motion": "Pd 91%"}, {"frequency_cm-1": 126, "symmetry": "Bu", "allowed_in": "infrared", "gruneisen_parameter": 2.4, "slope_cm-1_per_GPa": 1.8, "kinetic_energy_and_motion": "Pd 91%"}, {"frequency_cm-1": 131, "symmetry": "Au", "allowed_in": "infrared", "gruneisen_parameter": 2.4, "slope_cm-1_per_GPa": 1.9, "kinetic_energy_and_motion": "Pd 91%"}, {"frequency_cm-1": 144, "symmetry": "Bg", "allowed_in": "Raman", "gruneisen_parameter": 2.4, "slope_cm-1_per_GPa": 2.1, "kinetic_energy_and_motion": "Pd 83%, Ga 17%"}, {"frequency_cm-1": 151, "symmetry": "Bu", "allowed_in": "infrared", "gruneisen_parameter": 2.5, "slope_cm-1_per_GPa": 2.3, "kinetic_energy_and_motion": "Pd 82%, Ga 18%"}, {"frequency_cm-1": 157, "symmetry": "Bu", "allowed_in": "infrared", "gruneisen_parameter": 2.3, "slope_cm-1_per_GPa": 2.2, "kinetic_energy_and_motion": "Pd 58%, Ga 42%"}, {"frequency_cm-1": 157, "symmetry": "Ag", "allowed_in": "Raman", "gruneisen_parameter": 2.7, "slope_cm-1_per_GPa": 2.5, "kinetic_energy_and_motion": "Pd 95%"}, {"frequency_cm-1": 168, "symmetry": "Au", "allowed_in": "infrared", "gruneisen_parameter": 2.4, "slope_cm-1_per_GPa": 2.4, "kinetic_energy_and_motion": "Pd 84%, Ga 16%"}, {"frequency_cm-1": 175, "symmetry": "Bu", "allowed_in": "infrared", "gruneisen_parameter": 2.83, "slope_cm-1_per_GPa": 3.0, "kinetic_energy_and_motion": "Pd 86%"}, {"frequency_cm-1": 180, "symmetry": "Bu", "allowed_in": "infrared", "gruneisen_parameter": 2.34, "slope_cm-1_per_GPa": 2.5, "kinetic_energy_and_motion": "Pd 53%, Ga 47%"}, {"frequency_cm-1": 190, "symmetry": "Ag", "allowed_in": "Raman", "gruneisen_parameter": 2.59, "slope_cm-1_per_GPa": 3.0, "kinetic_energy_and_motion": "Pd 77%, Ga 23%"}, {"frequency_cm-1": 192, "symmetry": "Ag", "allowed_in": "Raman", "gruneisen_parameter": 2.17, "slope_cm-1_per_GPa": 2.5, "kinetic_energy_and_motion": "Pd 56%, Ga 44%"}, {"frequency_cm-1": 197, "symmetry": "Bu", "allowed_in": "infrared", "gruneisen_parameter": 2.53, "slope_cm-1_per_GPa": 3.0, "kinetic_energy_and_motion": "Pd 64%, Ga 36%"}, {"frequency_cm-1": 202, "symmetry": "Au", "allowed_in": "infrared", "gruneisen_parameter": 2.12, "slope_cm-1_per_GPa": 2.6, "kinetic_energy_and_motion": "Ga 66%, Pd 34%"}, {"frequency_cm-1": 212, "symmetry": "Ag", "allowed_in": "Raman", "gruneisen_parameter": 2.35, "slope_cm-1_per_GPa": 3.0, "kinetic_energy_and_motion": "Ga 60%, Pd 40%"}, {"frequency_cm-1": 213, "symmetry": "Au", "allowed_in": "infrared", "gruneisen_parameter": 1.88, "slope_cm-1_per_GPa": 2.4, "kinetic_energy_and_motion": "Ga 54%, Pd 46%"}, {"frequency_cm-1": 223, "symmetry": "Bu", "allowed_in": "infrared", "gruneisen_parameter": 2.27, "slope_cm-1_per_GPa": 3.0, "kinetic_energy_and_motion": "Ga 57%, Pd 43%"}, {"frequency_cm-1": 223, "symmetry": "Bg", "allowed_in": "Raman", "gruneisen_parameter": 2.27, "slope_cm-1_per_GPa": 3.0, "kinetic_energy_and_motion": "Pd 53%, Ga 47%"}], "bulk_modulus_GPa": 166, "percent_change_of_axes_for_1_percent_of_volume": {"a": 0.32, "b": 0.26, "c": 0.42}}, "ground_state": {"method": "r²SCAN", "program": "dft", "energy_above_hull_meV_per_atom": 1, "magnetic_order": "none"}, "notes_on_the_results": {"notes": ["If it's really a metal, free electrons largely hide the infrared lines.", "A separate calculation of its harmonic spectrum, by frozen waves, found no imaginary mode at its own wavevectors."]}, "run_times": {"this_property": ["r²SCAN relaxation in a fixed cell, 9 runs (10 atoms, 675 k-points): from 10 s (2 steps) to 45 s (3 steps) on 16 vCPUs, summing to 3.6 min.", "r²SCAN DFPT Γ-point phonons with their ground state, 3 runs (10 atoms, 675 k-points): 28 to 98 min each on 16 vCPUs, summing to 3.4 h.", "Together these used 56 vCPU-hours."]}}